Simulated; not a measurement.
{"formula": "Ba3MgSb2O9", "space_group": "P6_3/mmc", "property": "Seebeck coefficient against doping and temperature", "of": {"carriers": "holes"}, "method": {"name": "Boltzmann equation at a constant relaxation time, on HSE06's bands with spin–orbit coupling, as our own script fitted them to its levels and r²SCAN's", "program": "The DFT code and BoltzTraP2 26.3.1", "known_error": "In our only tests with gaps over 1 eV in r²SCAN, on three oxides and TiCoSb, whose gaps reach 2.2 eV, it fell short of all 14 measured coefficients, typically by a third. Our checks add no k-points between the lines that a note describes, so a value can occasionally be off by several times what they show, above all where many bands cross near an edge, as in a supercell."}, "notes": ["Each mass is that of one parabolic band with as many holes and the same conductivity or Seebeck coefficient.", "The values without an axis are for grains of all orientations side by side.", "While one sign of carrier conducts, the coefficient depends on how the relaxation time changes with energy, and not on its length. The second set of values has scattering in proportion to the density of states, which in doped crystals missed measurements by more, nearly always falling short, and sometimes had the wrong sign.", "Doping only moves the Fermi level in the static crystal's bands, which is crude at 10²¹ per cm³. Phonon drag and polarons are left out, and whether the crystal can be so doped or so heated isn't calculated.", "The remaining notes are on the crystal's structure and ground state.", "The gap in r²SCAN is typically 20 to 30% too narrow, by our tests."], "caution": "Some of these results are doubtful; see the notes after them.", "structure": {"cell": {"a": 5.859, "c": 14.459}, "sites": [["Ba", "2b", 0, 0, 0.25], ["Ba", "4f", "1/3", "2/3", 0.0891], ["Mg", "2a", 0, 0, 0], ["Sb", "4f", "1/3", "2/3", 0.6512], ["O", "6h", 0.5185, 0.037, 0.25], ["O", "12k", 0.1692, 0.3384, 0.5837]], "relaxed_in": "r²SCAN", "starting_structure": "a measured one from the Crystallography Open Database"}, "values": {"net_doping_per_cm3": [1e+18, 1e+19, 1e+20, 1e+21], "seebeck_coefficient_microvolt_per_K": {"300 K": [617, 421, 247, 133], "600 K": [776, 578, 383, 204], "900 K": [841, 643, 446, 255]}, "seebeck_coefficient_with_scattering_by_density_of_states_microvolt_per_K": {"300 K": [506, 309, 124, 1], "600 K": [645, 447, 253, 87], "900 K": [728, 530, 333, 153]}, "seebeck_coefficient_by_axis_microvolt_per_K": {"a": {"300 K": [613, 417, 243, 132], "600 K": [774, 576, 382, 204], "900 K": [841, 642, 445, 254]}, "c": {"300 K": [630, 435, 259, null], "600 K": [null, null, null, null], "900 K": [null, null, null, null]}}, "conductivity_over_relaxation_time_1e18_per_ohm_m_s": {"300 K": [0.012, 0.12, 1.1, 7.5], "600 K": [0.0069, 0.069, 0.68, 5.9], "900 K": [0.0053, 0.053, 0.53, 5.0]}, "conductivity_over_relaxation_time_by_axis_1e18_per_ohm_m_s": {"a": {"300 K": [0.014, 0.14, 1.2, 8.4], "600 K": [0.0078, 0.078, 0.76, 6.6], "900 K": [0.006, 0.059, 0.59, 5.5]}, "c": {"300 K": [0.0086, 0.086, 0.8, null], "600 K": [null, null, null, null], "900 K": [null, null, null, null]}}, "fermi_level_below_the_valence_band_top_eV": {"300 K": [-0.11, -0.05, 0.01, 0.09], "600 K": [-0.32, -0.2, -0.08, 0.05], "900 K": [-0.56, -0.38, -0.2, -0.01]}, "conductivity_mass_in_electron_masses": {"300 K": [2.3, 2.3, 2.6, 3.7], "600 K": [4.1, 4.1, 4.2, 4.8], "900 K": [5.3, 5.3, 5.3, 5.7]}, "seebeck_mass_in_electron_masses": {"300 K": [2.6, 2.6, 3.1, 5.2], "600 K": [4.5, 4.5, 4.5, 5.0], "900 K": [4.9, 4.9, 4.9, 5.1]}, "highest_power_factor_over_relaxation_time_1e10_W_per_m_K2_s": {"300 K": 13, "600 K": 25, "900 K": 32}, "doping_at_that_power_factor_per_cm3": {"300 K": 1e+21, "600 K": 1e+21, "900 K": 1e+21}, "seebeck_coefficient_at_that_power_factor_microvolt_per_K": {"300 K": 133, "600 K": 204, "900 K": 255}, "gap_of_these_bands_eV": 4.82}, "ground_state": {"method": "r²SCAN", "program": "dft", "energy_above_hull_meV_per_atom": 0, "magnetic_order": "none"}, "notes_on_the_results": {"notes": ["The bands are r²SCAN's, corrected by a fit to HSE06's own levels at 36 k-points. Near the edges the fit misses a point that is left out of it by about 6 meV, on average.", "The bands have a gap of 4.82 eV, against a gap of 3.81 eV in r²SCAN with spin–orbit coupling.", "The sums count the calculated bands' states within 1.2 eV of the band edges, with BoltzTraP2's limit on the Fermi function's argument (fd._FD_XMAX) set to 60. For the second set, our script finds the mean squared velocity at each energy in bins of 0.005 meV, on up to eight randomly shifted k-meshes.", "BoltzTraP2 interpolated the bands from 91 k-points that symmetry leaves distinct, and misses further points near the edges by about 2 meV. The crystal's lattice planes lie up to 14.5 Å apart, so each k-point near a band edge was put on a line of 12 across the zone, at right angles to those planes. As a check, the sums were repeated with lines of half as many, and with a Fourier series that is smoother from one line to the next, each time with other random shifts. That changes the given tables of Seebeck coefficients and conductivities by 4% or less, with a coefficient's size taken as at least 86 μV/K and at most 500. Any that it changes by over 5%, or doesn't give, is null, as is an axis's coefficient wherever its conductivity is. So is any mass or power factor that rests on one, or itself changes by over 10%, or whose best doping isn't settled.", "The highest power factor is sought among the dopings of 10¹⁷ to 10²¹ per cm³ that give the coefficient the carriers' own sign, and leave the Fermi level within 0.5 eV of the gap. At 300, 600 and 900 K it is still rising at one of those limits."]}, "run_times": {"this_property": ["r²SCAN+SOC single point with band energies, 4 runs (30 atoms, 32 k-points): from 19 s (bands at 6 k-points) to 49 s (bands at 37 k-points) on 16 vCPUs (AMD EPYC), summing to 1.9 min.", "Gaussian-process model of a hybrid's correction to the bands, 3 runs: 2 s each on 4 vCPUs (AMD EPYC), summing to 6 s.", "HSE06+SOC single point with band energies, 5 runs (30 atoms, 18 k-points, bands at 6 k-points, light settings): 1.7 to 3.5 min each on 32 vCPUs, summing to 13 min.", "r²SCAN+SOC single point with band energies (30 atoms, 32 k-points, bands at 62 k-points): 3.4 min on 16 vCPUs (Intel Xeon).", "BoltzTraP2, band interpolation and Boltzmann transport, 3 runs (30 atoms, 27 bands): from 16 s to 20 s (both of those: 91 irreducible k-points) on 4 vCPUs (AMD EPYC), summing to 54 s.", "Together these used 8.5 vCPU-hours."]}}